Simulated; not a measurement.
{"formula": "GaSb", "space_group": "F-43m", "property": "relaxed structure and ground state", "method": {"name": "optB86b-vdW", "program": "VASP 6.6.1", "in_general": "The crystal is relaxed with density functional theory in VASP, a plane-wave PAW code, using optB86b-vdW, a nonlocal van der Waals functional, with spin. DFT starts from a learned potential's guess (PET-MAD or PET-OMat) where that lies near the starting structure, and from the starting structure too where the guess goes far. A few collinear magnetic orders are tried wherever a moment survives, and the relaxation keeps the starting symmetry unless such an order lowers it. All this is at 0 K, for perfectly ordered crystals, without zero-point energy, spin–orbit coupling or a Hubbard U. VASP gives the energies, forces and stresses, and our own optimiser moves the atoms and the cell, with the stress corrected for the finite cutoff."}, "values": {"volume_Å3_per_atom": 29.27, "density_g_per_cm3": 5.43, "formation_energy_eV_per_atom": -0.127, "band_gap_eV": 0.0, "magnetic_order": "none"}, "structure": {"cell": {"a": 6.164}, "sites": [["Ga", "4a", 0, 0, 0], ["Sb", "4c", 0.25, 0.25, 0.25]], "relaxed_in": "optB86b-vdW", "starting_structure": "a calculated one from the Materials Project", "before_relaxation": {"space_group": "F-43m", "cell": {"a": 6.137}, "sites": [["Ga", "4a", 0, 0, 0], ["Sb", "4c", 0.25, 0.25, 0.25]]}}, "notes_on_the_results": {"notes": ["Relaxed GaSb: space group F-43m, 2 atoms in the primitive cell, 29.27 Å³ per atom, 5.43 g/cm³", "Neighbours: Ga has 4 Sb at 2.67 Å [tetrahedron]. Sb has 4 Ga at 2.67 Å [tetrahedron].", "Formation energy: −0.127 eV per atom, from α-Ga (space group Cmce) and rhombohedral Sb (space group R-3m).", "Magnetism: no moments survive from a start with parallel spins.", "Band gap (optB86b-vdW): none, or under 0.05 eV, as the valence and conduction bands touch or nearly do. The density of states at the Fermi level, averaged over about 0.1 eV, is under 0.02 per eV per atom."]}, "run_times": {"this_calculation": ["VASP, optB86b-vdW single point (2 atoms, 5×5×5 k-mesh, spin-polarised, light settings): 13 s on 16 vCPUs (AMD EPYC).", "The learned potential PET-OMat, finite-difference Hessian to precondition DFT's relaxation, 2 runs (2 atoms): 7 to 10 s each on 4 vCPUs (AMD EPYC).", "VASP, optB86b-vdW relaxation, 2 runs (2 atoms): 50 s (9×9×9 k-mesh, 4 steps) and 59 s (12×12×12 k-mesh, 3 steps) on 16 vCPUs (AMD EPYC).", "VASP, optB86b-vdW single point with band energies (2 atoms, 9×9×9 k-mesh, bands at 320 k-points): 38 s on 16 vCPUs (AMD EPYC).", "Together these used 44 vCPU-minutes."]}}